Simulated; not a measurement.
{"formula": "U2CmO6", "space_group": "Cc", "property": "refractive index and optical absorption", "method": {"name": "r²SCAN+U by independent particles, moved to HSE06's gap, without excitons, local fields, phonons or spin–orbit coupling", "program": "dft", "known_error": "We have no test on magnets, and in our tests on 54 other crystals with direct gaps over 1.2 eV, it missed the refractive index measured below the gap by 3% on average."}, "notes": ["Spin–orbit coupling, which is left out, splits a partly filled f shell, and may change the gap and this spectrum markedly.", "The onsets share the error of HSE06's gap. In our tests on four magnetic dioxides of actinides, HSE06 missed the measured gap by 0.3 eV on average.", "The remaining notes are on the crystal's structure and ground state.", "Nearly all the compounds of Cm from which the hull is built are copies of like elements' compounds, so a missing competing phase is likelier than usual.", "The ground state's moments on uranium are the spins alone, without the orbital moments that spin–orbit coupling brings. The real moments on uranium, and their order, may be quite different, or they may vanish.", "In our tests on UO₂, CeO₂ and CeF₃, the gap in r²SCAN+U was about 1 to 3 eV too narrow (against the measured gaps in Chen and Kaltsoyannis, J. Phys. Chem. C 126, 11426, 2022; Lukens et al., Chemical Science, 2023; and Itoh et al., Journal of Luminescence, 2009).", "With spin–orbit coupling a gap in r²SCAN+U is usually too narrow, so it needn't be nearer the real one than the gap without.", "r²SCAN+U can choose the wrong magnetic order, or give one to a crystal that really has none.", "With a U, an order of the f orbitals can distort a crystal far more than it really does."], "caution": "The crystal's structure or ground state is in some doubt; see the notes after the results.", "structure": {"cell": {"a": 19.622, "b": 3.907, "c": 6.81, "beta": 109.95}, "sites": [["U", "4a", 0, 0.2378, 0], ["U", "4a", 0.167, 0.2525, 0.5003], ["Cm", "4a", 0.3343, 0.2555, 0.0006], ["O", "4a", 0.05, 0.2688, 0.3832], ["O", "4a", 0.1291, 0.2217, 0.1294], ["O", "4a", 0.1979, 0.2763, 0.8657], ["O", "4a", 0.2801, 0.2385, 0.6144], ["O", "4a", 0.3792, 0.243, 0.3774], ["O", "4a", 0.4668, 0.2658, 0.1318]], "relaxed_in": "r²SCAN+U (U = 1 eV on uranium)", "starting_structure": "a guess, made by putting other elements into another crystal's structure, with its cell estimated from like compounds, by learned potentials and a fit to DFT's volumes"}, "values": {"refractive_index_at_long_wavelengths": 2.34, "electronic_permittivity": 5.47, "refractive_index_at_589_nm": 2.55, "refractive_index_at_589_nm_by_polarisation": {"at 7° from c": 2.38, "along b": 2.53, "nearly perpendicular to the bc plane": 2.72}, "birefringence_at_long_wavelengths": 0.122, "birefringence_at_589_nm": 0.342, "abbe_number": null, "onset_of_direct_absorption_at_1_per_μm_eV": 1.73, "onset_above_band_gap_eV": 0.16, "onset_of_direct_absorption_at_10_per_μm_eV": 2.83, "direct_absorption_at_589_nm_per_μm": 4.1, "efficiency_of_an_ideal_solar_cell_0.5_μm_thick_by_direct_absorption_percent": 23.7}, "ground_state": {"method": "r²SCAN+U", "program": "dft", "energy_above_hull_meV_per_atom": 11, "magnetic_order": "ferromagnetic", "kind_of_order_is_decided_in_this_method": false}, "notes_on_the_results": {"notes": ["Every transition is moved up by 1.08 eV, which makes the least direct gap 1.70 eV, as in HSE06. The band gap in HSE06 is 1.56 eV, and without phonons nothing is absorbed between the two.", "The transition across r²SCAN+U's least direct gap, at Γ, is weak: its Kane energy 2|p|²/m is 0.03 eV, as a mean over polarisations. No transition at that point up to 3.0 eV higher has a mean Kane energy of 1 eV.", "Some polarisation reaches 1 per μm at 1.70 eV, and at 1.95 eV all of them do, a spread of 0.25 eV. The first polarisation lies at 48° from c and the last along b, 90° apart.", "Up to 9 eV, the mean ε₂, smoothed by 0.1 eV, has 5 peaks, of which the lowest in energy and the most prominent are 1.3 at 2.2 eV, 1.7 at 2.9 eV, 3.7 at 5.6 eV and 4.6 at 6.9 eV.", "Light of 589 nm lies above the direct gap, so the index there is the real part of a complex one, which we haven't tested and which can change fast with the wavelength. The mean index doesn't rise from 656 nm to 486, where it is 2.55 and 2.38, so it has no Abbe number.", "Sunlight (AM1.5G) offers 26.8 mA/cm² above the band gap of 1.56 eV, of which a film 500 nm thick on a mirror, with no reflection at its front, absorbs 20.5 by direct transitions. With only the radiative loss of a perfect absorber with that gap, a film's efficiency would be 23.7%. That is as uncertain as the absorption near the edge.", "The shift exceeds the gap that it corrects, so the strength of the absorption near the edge is uncertain. Where that absorption is strong, the index is uncertain too, even at long wavelengths. In a magnet one shift for all transitions is crude, and those within an ion's own shell, which colour many such crystals, are missing. With uranium and Cm, spin–orbit coupling could lower the edge by anything from almost nothing to about 1.2 eV, and no value from this spectrum is corrected for that. If p, d or f levels of uranium and Cm form a band edge, spin–orbit coupling mixes them, which can brighten a weak or forbidden transition, though not one that parity forbids, and can shrink the spread between polarisations. r²SCAN+U misplaces the f levels of uranium and Cm, so the transitions from or to them are unreliable.", "The remaining notes are on the crystal's structure and ground state.", "The crystal's relaxation began in space group P-3m1 with 9 atoms in the primitive cell, and didn't keep that symmetry.", "The magnetic order is undecided, since an order that lay near or below parallel spins in rougher runs has no final run on this structure."]}, "run_times": {"this_property": ["r²SCAN+U relaxation, unfinished (36 atoms, 80 k-points, spin-polarised): 5.0 h on 32 vCPUs (Intel Xeon).", "HSE06 single point with band energies, 2 runs (18 atoms, 36 k-points, bands at 4 k-points, spin-polarised): 11 to 19 min each on 16 vCPUs (Intel Xeon).", "PBEsol+U single point, 2 runs (18 atoms, 15 k-points, spin-polarised): 62 s to 2.4 min each on 4 vCPUs (Intel Xeon).", "PBEsol+U search for the lowest filling of the orbitals (18 atoms, 15 k-points, spin-polarised, light settings): 5.2 min on 4 vCPUs (Intel Xeon).", "r²SCAN+U single point with independent-particle optics, 2 runs (18 atoms, 160 k-points, spin-polarised): 9.7 min (1 k-point for the optics, 96 empty bands) and 81 min (126 empty bands, k·p interpolation between the k-points) on 16 vCPUs (Intel Xeon).", "Together these used 193 vCPU-hours."]}}